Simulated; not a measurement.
{"formula": "BaMg2Ni9", "space_group": "R-3m", "property": "relaxed structure and formation energy", "method": {"name": "r²SCAN", "program": "dft", "known_error": "On magnetic metals in our tests, it missed measured formation enthalpies by 0.08 eV per atom and volumes by 2% on average. Its competing phases and elements may have used any of our builds. Put on one zero, their energies agreed within 0.13 meV per atom in nine of ten, but about one magnetic run in fifty ended in another state."}, "notes": ["A learned potential took the relaxation's first steps, and DFT finished it. No distortion of lower symmetry was looked for, except any that an order of spins or orbitals brings, so the crystal may be unstable against one.", "The hull is built from a list of measured and predicted phases of these elements, in the same method. Most of those were relaxed by a learned potential and then loosely by DFT, which in a few left the potential's cell as it was.", "In our tests the cohesive energies of 22 transition metals missed by 0.4 eV per atom on average, and a compound carries its elements' errors in proportion.", "The states at the Fermi level are averaged over about 0.1 eV.", "A label such as Ni1 counts that element's sites, in the structure's order.", "Our list of phases has no other structure of this formula, so none was compared.", "r²SCAN can give a metal moments that are too large, or that the real one lacks, and can choose the wrong order."], "structure": {"cell": {"a": 4.927, "c": 23.567}, "sites": [["Ba", "3a", 0, 0, 0], ["Mg", "6c", 0, 0, 0.1454], ["Ni", "3b", 0, 0, 0.5], ["Ni", "6c", 0, 0, 0.3338], ["Ni", "18h", 0.1648, 0.8352, 0.2471]], "relaxed_in": "r²SCAN", "before_relaxation": {"source": "a guess, made by putting other elements into another crystal's structure, and relaxing or resizing it with learned potentials", "space_group": "R-3m", "cell": {"a": 4.919, "c": 23.589}, "sites": [["Ba", "3a", 0, 0, 0], ["Mg", "6c", 0, 0, 0.1454], ["Ni", "3b", 0, 0, 0.5], ["Ni", "6c", 0, 0, 0.3341], ["Ni", "18h", 0.1646, 0.8354, 0.2467]]}}, "values": {"formation_energy_eV_per_atom": 0.013, "energy_above_hull_meV_per_atom": 100, "cohesive_energy_eV_per_atom": 3.93, "band_gap_eV": 0.0, "states_at_fermi_level_per_eV_per_atom": 0.83, "unenhanced_sommerfeld_coefficient_mJ_per_K2_per_mol_of_atoms": 1.95, "density_g_per_cm3": 7.18, "volume_Å3_per_atom": 13.76, "magnetic_order": "ferromagnetic", "kind_of_order_is_decided_in_this_method": true, "net_moment_μB_per_formula_unit": 3.77, "dimensions_of_bonding": 3, "is_polar": false, "nearest_neighbours_Å": {"Ni–Ni": 2.38, "Mg–Ni": 2.78, "Ba–Ni": 2.84}, "neighbours": {"Ba": "18 Ni (6 at 2.84 and 12 at 3.19 Å) and 2 Mg at 3.43 Å", "Mg": "12 Ni (3 at 2.78, 6 at 2.83 and 3 at 2.89 Å), 3 Mg at 3.02 Å and 1 Ba at 3.43 Å", "Ni1": "6 Ni at 2.38 Å and 6 Mg at 2.89 Å [icosahedron]", "Ni2": "9 Ni (6 at 2.48 and 3 at 2.84 Å) and 3 Ba at 2.84 Å", "Ni3": "7 Ni at 2.38 to 2.49 Å, 3 Mg (1 at 2.78 and 2 at 2.83 Å) and 2 Ba at 3.19 Å [icosahedron]"}, "lowest_mixture_of_other_formulas": [{"formula": "MgNi2", "space_group": "P6_3/mmc", "share_of_atoms": 0.5, "formation_energy_eV_per_atom": -0.167, "structure_is_from": "the Materials Project"}, {"formula": "Ni", "share_of_atoms": 0.292}, {"formula": "Ba2Ni3", "space_group": "P-3m1", "share_of_atoms": 0.208, "formation_energy_eV_per_atom": -0.018, "structure_is_from": "OQMD"}], "energy_above_that_mixture_meV_per_atom": 100}, "notes_on_the_results": {"notes": ["The formation energy is relative to bcc Ba, hcp Mg and ferromagnetic fcc Ni.", "The relaxed crystal is itself among the listed phases, one built by analogy with a form of CaMg₂Ni₉."]}, "run_times": {"relaxation_and_ground_state": ["The learned potential PET-OMat, first guess at the structure, which DFT may not use (12 atoms): 10 s on 4 vCPUs (Intel Xeon).", "r²SCAN single point, 10 runs (12 atoms): from 12 s (196 k-points, light settings) to 42 s (196 k-points, spin-polarised, light settings) on 4 vCPUs (Intel Xeon), summing to 4.1 min.", "r²SCAN single point, 11 runs (spin-polarised): from 7 s (24 atoms, 98 k-points, light settings) to 1.8 min (24 atoms, 392 k-points) on 16 vCPUs, summing to 8.0 min.", "r²SCAN relaxation, 3 runs (spin-polarised): from 14 s (24 atoms, 128 k-points, 4 steps) to 29 s (12 atoms, 256 k-points, 5 steps) on 16 vCPUs, summing to 64 s.", "r²SCAN single point with band energies (12 atoms, 784 k-points, bands at 150 k-points, spin-polarised): 22 s on 16 vCPUs (AMD EPYC).", "Together these used 2.8 vCPU-hours."]}}